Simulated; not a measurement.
{"series": "Ions by the loss of Cl from NF₃₋ₙClₙ, in the gas", "what_changes": "the number of F ligands that Cl replaces, n", "about": "These values are gathered from the members' own records, and the series may have further members that aren't given here. A pair of members is compared in the methods that have both. The methods disagree on it if two put it in opposite orders, each by more than any stated margin, and it's otherwise too close to tell if one is within that margin. Signs are counted likewise. A percentage is null where the mean size is within the margin. Agreement between methods doesn't show that they're right.", "quantities": [{"quantity": "the threshold at 0 K of dissociative attachment, with the electron on what is lost, in eV", "methods_and_checks": ["A threshold is the least energy that an electron has to bring for the parts at rest, with no barrier or resonance calculated, and a negative one means that the step gives out energy. Single points in PySCF, in a triple-zeta basis with diffuse functions (quadruple zeta for CCSD(T)), on ωB97X-D3(BJ) structures, with a shared spin–orbit shift and, unless the value is vertical, zero-point energy. A member may never have been made. Each ion has the lowest form that any start reached. Other isomers weren't searched for, and may lie lower. Thresholds of attachment aren't checked against measurements."], "members": [{"member": "e⁻ + NF2Cl → NF2 + Cl⁻", "ωB97M-V": -2.09, "PBE0-D3(BJ)": -2.11, "r²SCAN-D4": -2.13, "B2GP-PLYP-D3(BJ)": -2.19, "CCSD(T)": -2.05}, {"member": "e⁻ + NFCl2 → NFCl + Cl⁻", "ωB97M-V": -2.07, "PBE0-D3(BJ)": -2.1, "r²SCAN-D4": -2.17, "B2GP-PLYP-D3(BJ)": -2.12, "CCSD(T)": -2.03}, {"member": "e⁻ + NCl3 → NCl2 + Cl⁻", "ωB97M-V": -2.11, "PBE0-D3(BJ)": -2.16, "r²SCAN-D4": -2.28, "B2GP-PLYP-D3(BJ)": -2.13, "CCSD(T)": -2.07}], "agreement": {"margin": 0.05, "all methods": {"on_each_member's_sign": {"agree": 3, "disagree": 0}, "on_each_pair's_order": {"agree": 0, "disagree": 1, "too_close_to_tell": 2}}, "PBE0-D3(BJ) against ωB97M-V": {"on_each_member's_sign": {"agree": 3, "disagree": 0}, "on_each_pair's_order": {"agree": 0, "disagree": 0, "too_close_to_tell": 3}, "mean_difference": -0.0333, "mean_absolute_difference_as_percent_of_the_mean_size": 1.6, "mean_absolute_difference_in_changes_between_members_as_percent_of_their_mean_size": null}, "r²SCAN-D4 against ωB97M-V": {"on_each_member's_sign": {"agree": 3, "disagree": 0}, "on_each_pair's_order": {"agree": 0, "disagree": 0, "too_close_to_tell": 3}, "mean_difference": -0.103, "mean_absolute_difference_as_percent_of_the_mean_size": 4.9, "mean_absolute_difference_in_changes_between_members_as_percent_of_their_mean_size": null}, "B2GP-PLYP-D3(BJ) against ωB97M-V": {"on_each_member's_sign": {"agree": 3, "disagree": 0}, "on_each_pair's_order": {"agree": 0, "disagree": 0, "too_close_to_tell": 3}, "mean_difference": -0.0567, "mean_absolute_difference_as_percent_of_the_mean_size": 2.7, "mean_absolute_difference_in_changes_between_members_as_percent_of_their_mean_size": null}, "CCSD(T) against ωB97M-V": {"on_each_member's_sign": {"agree": 3, "disagree": 0}, "on_each_pair's_order": {"agree": 0, "disagree": 0, "too_close_to_tell": 3}, "mean_difference": 0.04, "mean_absolute_difference_as_percent_of_the_mean_size": 1.9, "mean_absolute_difference_in_changes_between_members_as_percent_of_their_mean_size": null}}}, {"quantity": "the threshold at 0 K of dissociative ionisation, in eV", "methods_and_checks": ["A threshold is the least energy that an electron has to bring for the parts at rest, with no barrier or resonance calculated, and a negative one means that the step gives out energy. Single points in PySCF, in a triple-zeta basis with diffuse functions (quadruple zeta for CCSD(T)), on ωB97X-D3(BJ) structures, with a shared spin–orbit shift and, unless the value is vertical, zero-point energy. A member may never have been made. Each ion has the lowest form that any start reached. Other isomers weren't searched for, and may lie lower. The check that follows covers only the members that are marked as within it. On 16 measured thresholds of dissociative ionisation (of halomethanes, three hydrides and three carbonyls), ωB97M-V is off by a mean of 0.25 eV (2.1%), which passes the limit of 3% that was set beforehand, as do its trends."], "members": [{"member": "e⁻ + NF2Cl → NF2⁺ + Cl + 2 e⁻", "ωB97M-V": 13.03, "PBE0-D3(BJ)": 13.12, "r²SCAN-D4": 13.15, "B2GP-PLYP-D3(BJ)": 13.01, "CCSD(T)": 13.04}, {"member": "e⁻ + NFCl2 → NFCl⁺ + Cl + 2 e⁻", "ωB97M-V": 12.17, "PBE0-D3(BJ)": 12.21, "r²SCAN-D4": 12.17, "B2GP-PLYP-D3(BJ)": 12.11, "CCSD(T)": 12.15}, {"member": "e⁻ + NCl3 → NCl2⁺ + Cl + 2 e⁻", "ωB97M-V": 11.47, "PBE0-D3(BJ)": 11.46, "r²SCAN-D4": 11.35, "B2GP-PLYP-D3(BJ)": 11.38, "CCSD(T)": 11.45}], "agreement": {"margin": 0.05, "all methods": {"on_each_member's_sign": {"agree": 3, "disagree": 0}, "on_each_pair's_order": {"agree": 3, "disagree": 0}}, "PBE0-D3(BJ) against ωB97M-V": {"on_each_member's_sign": {"agree": 3, "disagree": 0}, "on_each_pair's_order": {"agree": 3, "disagree": 0}, "mean_difference": 0.04, "mean_absolute_difference_as_percent_of_the_mean_size": 0.4, "mean_absolute_difference_in_changes_between_members_as_percent_of_their_mean_size": 6.4}, "r²SCAN-D4 against ωB97M-V": {"on_each_member's_sign": {"agree": 3, "disagree": 0}, "on_each_pair's_order": {"agree": 3, "disagree": 0}, "mean_difference": 0.0, "mean_absolute_difference_as_percent_of_the_mean_size": 0.7, "mean_absolute_difference_in_changes_between_members_as_percent_of_their_mean_size": 15.4}, "B2GP-PLYP-D3(BJ) against ωB97M-V": {"on_each_member's_sign": {"agree": 3, "disagree": 0}, "on_each_pair's_order": {"agree": 3, "disagree": 0}, "mean_difference": -0.0567, "mean_absolute_difference_as_percent_of_the_mean_size": 0.5, "mean_absolute_difference_in_changes_between_members_as_percent_of_their_mean_size": 4.5}, "CCSD(T) against ωB97M-V": {"on_each_member's_sign": {"agree": 3, "disagree": 0}, "on_each_pair's_order": {"agree": 3, "disagree": 0}, "mean_difference": -0.01, "mean_absolute_difference_as_percent_of_the_mean_size": 0.1, "mean_absolute_difference_in_changes_between_members_as_percent_of_their_mean_size": 1.9}}}, {"quantity": "the threshold at 0 K of dissociative attachment, with the electron on what remains, in eV", "methods_and_checks": ["A threshold is the least energy that an electron has to bring for the parts at rest, with no barrier or resonance calculated, and a negative one means that the step gives out energy. Single points in PySCF, in a triple-zeta basis with diffuse functions (quadruple zeta for CCSD(T)), on ωB97X-D3(BJ) structures, with a shared spin–orbit shift and, unless the value is vertical, zero-point energy. A member may never have been made. Each ion has the lowest form that any start reached. Other isomers weren't searched for, and may lie lower. Thresholds of attachment aren't checked against measurements."], "members": [{"member": "e⁻ + NF2Cl → NF2⁻ + Cl", "ωB97M-V": 0.41, "PBE0-D3(BJ)": 0.59, "r²SCAN-D4": 0.63, "B2GP-PLYP-D3(BJ)": 0.29, "CCSD(T)": 0.39}, {"member": "e⁻ + NFCl2 → NFCl⁻ (as loosely held pieces) + Cl", "note": "NFCl⁻ has 1 stretched or broken N–Cl bond (3.06 Å). Without the long bond, its pieces are NF (Hirshfeld charge -0.11) and Cl (Hirshfeld charge -0.89). So this value isn't comparable with an intact ion's. The singlet of NFCl⁻ lies too close to its triplet to be sure of its spin.", "ωB97M-V": -0.13, "PBE0-D3(BJ)": -0.17, "r²SCAN-D4": -0.26, "B2GP-PLYP-D3(BJ)": -0.36, "CCSD(T)": -0.19}, {"member": "e⁻ + NCl3 → NCl2⁻ (as loosely held pieces) + Cl", "note": "NCl2⁻ has 1 stretched or broken N–Cl bond (4.59 Å). Without the long bond, its pieces are NCl (Hirshfeld charge -0.13) and Cl (Hirshfeld charge -0.87). So this value isn't comparable with an intact ion's.", "ωB97M-V": -0.62, "PBE0-D3(BJ)": -0.67, "r²SCAN-D4": -0.83, "B2GP-PLYP-D3(BJ)": -0.77, "CCSD(T)": -0.66}], "agreement": {"margin": 0.05, "all methods": {"on_each_member's_sign": {"agree": 3, "disagree": 0}, "on_each_pair's_order": {"agree": 3, "disagree": 0}}, "PBE0-D3(BJ) against ωB97M-V": {"on_each_member's_sign": {"agree": 3, "disagree": 0}, "on_each_pair's_order": {"agree": 3, "disagree": 0}, "mean_difference": 0.03, "mean_absolute_difference_as_percent_of_the_mean_size": 23.3, "mean_absolute_difference_in_changes_between_members_as_percent_of_their_mean_size": 22.3}, "r²SCAN-D4 against ωB97M-V": {"on_each_member's_sign": {"agree": 3, "disagree": 0}, "on_each_pair's_order": {"agree": 3, "disagree": 0}, "mean_difference": -0.04, "mean_absolute_difference_as_percent_of_the_mean_size": 48.3, "mean_absolute_difference_in_changes_between_members_as_percent_of_their_mean_size": 41.7}, "B2GP-PLYP-D3(BJ) against ωB97M-V": {"on_each_member's_sign": {"agree": 3, "disagree": 0}, "on_each_pair's_order": {"agree": 3, "disagree": 0}, "mean_difference": -0.167, "mean_absolute_difference_as_percent_of_the_mean_size": 43.1, "mean_absolute_difference_in_changes_between_members_as_percent_of_their_mean_size": 10.7}, "CCSD(T) against ωB97M-V": {"on_each_member's_sign": {"agree": 3, "disagree": 0}, "on_each_pair's_order": {"agree": 3, "disagree": 0}, "mean_difference": -0.04, "mean_absolute_difference_as_percent_of_the_mean_size": 10.3, "mean_absolute_difference_in_changes_between_members_as_percent_of_their_mean_size": 3.9}}}]}